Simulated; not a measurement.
{"formula": "Zr4InC2As", "space_group": "P-6m2", "property": "plasma frequency and Fermi velocity", "method": {"name": "r²SCAN", "program": "The DFT code and BoltzTraP2 26.3.1", "known_error": "In our tests on 28 metals, its plasma frequencies missed the measured ones by 13% in the median and were mostly too high, most of all in the magnets Fe and FeSn, at 1.7 and 2.6 times the measured."}, "notes": ["BoltzTraP2 interpolated the bands from 120 irreducible k-points. The sums over the Fermi surface are at 300 K, without spin–orbit coupling. The plasma frequency is Drude's, unscreened. All electrons are taken to have one mean free path λ, which isn't calculated. Correlations that make electrons heavier are left out."], "structure": {"cell": {"a": 3.419, "c": 13.814}, "sites": [["Zr", "2g", 0, 0, 0.3609], ["Zr", "2h", "1/3", "2/3", 0.1804], ["In", "1a", 0, 0, 0], ["C", "2i", "2/3", "1/3", 0.2684], ["As", "1d", "1/3", "2/3", 0.5]], "relaxed_in": "r²SCAN", "starting_structure": "a calculated one from the Open Quantum Materials Database"}, "values": {"plasma_frequency_eV": 3.97, "rms_fermi_velocity_1e5_m_per_s": 5.12, "resistivity_times_mean_free_path_1e-16_ohm_m2": 16.6, "lowest_plasma_frequency_eV": 1.87, "highest_plasma_frequency_eV": 4.68, "resistivity_times_mean_free_path_along_best_axis_1e-16_ohm_m2": 12.0, "resistivity_times_mean_free_path_along_worst_axis_1e-16_ohm_m2": 67.6}, "ground_state": {"method": "r²SCAN", "program": "dft", "energy_above_hull_meV_per_atom": 48, "magnetic_order": "none"}, "notes_on_the_results": {"notes": ["The plasma frequency is 4.68 eV in the ab plane and 1.87 along c, with a root mean square of 3.97. On their own k-mesh, these sums have 0.40 states per eV and atom at the Fermi level.", "The resistivity times λ is 12.0 × 10⁻¹⁶ Ω m² in the ab plane and 67.6 along c, with a harmonic mean of 16.6."]}, "run_times": {"this_property": ["r²SCAN single point with band energies, 2 runs (8 atoms, 432 k-points): 18 s (bands at 120 k-points) and 20 s (bands at 72 k-points) on 4 vCPUs (AMD EPYC).", "r²SCAN single point with band energies (8 atoms, 432 k-points, bands at 320 k-points): 12 s on 16 vCPUs (AMD EPYC).", "BoltzTraP2, band interpolation and Boltzmann transport, 2 runs (8 atoms, 6 bands): 4 s (72 irreducible k-points) and 4 s (120 irreducible k-points) on 4 vCPUs (Intel Xeon).", "Together these used 6.3 vCPU-minutes."]}}